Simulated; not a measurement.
{"formula": "La2AgAlTe5", "space_group": "Cmc2_1", "property": "band gap", "method": {"name": "HSE06, without phonons or spin–orbit coupling, but for the values that name the coupling", "program": "dft", "known_error": "In our tests on 80 compounds of Cu or Ag, HSE06 missed the measured gap by 0.35 eV on average, and was usually too narrow."}, "notes": ["HSE06's band edges were sought on its k-mesh, at points where the ground state's bands lie at or near their edges, and where its own levels pointed to a narrower gap. So a place that symmetry doesn't fix is usually taken from those bands, and is only rough.", "The change that spin–orbit coupling makes to the gap is from HSE06 made self-consistent with it.", "Coordinates of k are in the reciprocal axes of the conventional cell."], "structure": {"cell": {"a": 4.345, "b": 19.621, "c": 12.814}, "sites": [["Ag", "4a", 0, 0.2221, 0], ["La", "4a", 0, 0.1191, 0.3404], ["La", "4a", 0, 0.1281, 0.7236], ["Al", "4a", 0, 0.4265, 0.5692], ["Te", "4a", 0, 0.0421, 0.9596], ["Te", "4a", 0, 0.2894, 0.3537], ["Te", "4a", 0, 0.3118, 0.6702], ["Te", "4a", 0, 0.3634, 0.0286], ["Te", "4a", 0, 0.4971, 0.7432]], "relaxed_in": "r²SCAN+rVV10", "starting_structure": "a calculated one from the Alexandria database"}, "values": {"band_gap_eV": 1.25, "gap_type": "indirect", "valence_top_at": "near k = (0.19, 1, 0)", "conduction_bottom_at": "near k = (0, 1, 0.22)", "least_direct_gap_eV": 1.38, "least_direct_gap_at": "near k = (0, 1, 0.22)", "band_gap_with_spin_orbit_eV": 1.15, "least_direct_gap_with_spin_orbit_eV": 1.27}, "ground_state": {"method": "r²SCAN+rVV10", "program": "dft", "energy_above_hull_meV_per_atom": 40, "band_gap_eV": 0.99, "band_gap_with_spin_orbit_eV": 0.92, "magnetic_order": "none"}, "notes_on_the_results": {"notes": ["At their nearest, the two edges' k-points lie 0.29 Å⁻¹ apart."]}, "run_times": {"this_property": ["HSE06 single point with band energies (18 atoms, 24 k-points, bands at 5 k-points): 40 s on 32 vCPUs (AMD EPYC).", "HSE06 single point with band energies (18 atoms, 10 k-points, bands at 2 k-points): 30 s on 16 vCPUs (AMD EPYC).", "HSE06+SOC single point with band energies (18 atoms, 10 k-points, bands at 2 k-points): 2.6 min on 32 vCPUs (AMD EPYC).", "Together these used 1.9 vCPU-hours."]}}